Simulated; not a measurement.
{"formula": "Na2LiPS4", "space_group": "I-42m", "property": "band gap", "method": {"name": "HSE06, without phonons or spin–orbit coupling, but for the values that name the coupling", "program": "dft", "known_error": "In our tests on 150 semiconductors to which it gave 1 to 4 eV, HSE06 missed the measured gap by 0.3 eV on average, and was up to about 1 eV too narrow in ionic ones."}, "notes": ["Coordinates of k are in the reciprocal axes of the conventional cell."], "structure": {"cell": {"a": 7.082, "c": 6.32}, "sites": [["Na", "4c", 0, 0.5, 0], ["Li", "2a", 0, 0, 0], ["P", "2b", 0, 0, 0.5], ["S", "8i", 0.1646, 0.1646, 0.3053]], "relaxed_in": "r²SCAN", "starting_structure": "a calculated one, made by putting other elements into a structure from the Materials Project or the Crystallography Open Database and relaxing it with the learned potential PET-OMat"}, "values": {"band_gap_eV": 3.41, "gap_type": "direct", "valence_top_at": "zone-boundary point k = (1, 0, 0)", "conduction_bottom_at": "zone-boundary point k = (1, 0, 0)", "least_direct_gap_eV": 3.41, "band_gap_with_spin_orbit_eV": 3.4}, "ground_state": {"method": "r²SCAN", "program": "dft", "energy_above_hull_meV_per_atom": 20, "band_gap_eV": 2.71, "magnetic_order": "none"}, "notes_on_the_results": {"notes": ["The gap with spin–orbit coupling is HSE06's, less the 0.01 eV that the coupling takes from the gap in r²SCAN on this structure.", "The remaining notes are on the crystal's structure and ground state.", "The crystal's relaxation began in space group P-42_1c with 16 atoms in the primitive cell, and ended within 0.03 Å of the higher symmetry of space group I-42m."]}, "run_times": {"this_property": ["HSE06 single point (8 atoms, 4×4×4 k-mesh): 5 s on 16 vCPUs (AMD EPYC).", "r²SCAN+SOC single point with band energies (8 atoms, 4×4×4 k-mesh, with a search for the band edges over many further k-points): 18 s on 16 vCPUs (Intel Xeon).", "Together these used 6.1 vCPU-minutes.", "Of these, the runs added for a study of the band edges with spin–orbit coupling (methods run: r²SCAN+SOC) used 4.8 vCPU-minutes.", "A calculation may also rest on runs that weren't added for it."]}}